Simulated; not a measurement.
{"formula": "CaTm2S4", "space_group": "Pnma", "property": "effective masses", "method": {"name": "r²SCAN without spin–orbit coupling or phonons, as the bare bands' conductivity masses, averaged over each edge's carriers at 300 K", "program": "Our DFT code and BoltzTraP2 26.3.1", "known_error": "We have no test with 4f electrons in the core, and in our tests against HSE06 with spin–orbit coupling, r²SCAN's mean masses were 8% off for the electrons of 12 semiconductors and 13% off for the holes of nine, which were mostly too light."}, "notes": ["A carrier's mass is the harmonic mean over directions.", "The distance to the next band is the least at one k-point, among the states within 0.1 eV of the edge.", "Real 4f levels, which are left out, can lie within the gap, and then take the place of a band edge.", "The remaining notes are on the crystal's structure and ground state.", "Tm is calculated as trivalent, with its 4f electrons held in the core, so their moment and levels are left out. Its PAW file is pslibrary's, regenerated with an added f projector that was set by agreement with VASP.", "Tm's empty 4f level may really lie below the conduction band, and narrow the gap.", "The gap in r²SCAN is typically 20 to 30% too narrow, by our tests."], "structure": {"cell": {"a": 12.822, "b": 3.846, "c": 12.989}, "sites": [["Ca", "4c", 0.1308, 0.25, 0.0833], ["Tm", "4c", 0.3528, 0.25, 0.2977], ["Tm", "4c", 0.393, 0.25, 0.9172], ["S", "4c", 0.0308, 0.25, 0.8815], ["S", "4c", 0.242, 0.25, 0.4737], ["S", "4c", 0.2827, 0.25, 0.7384], ["S", "4c", 0.4662, 0.25, 0.118]], "relaxed_in": "r²SCAN", "starting_structure": "a calculated one from the Materials Project"}, "values": {"electron_mass_mₑ": 0.47, "electron_masses_by_direction_mₑ": {"along b": 0.27, "along a": 0.57, "along c": 1.1}, "electron_density_of_states_mass_mₑ": 0.55, "effective_density_of_conduction_states_at_300_K_per_cm3": 1e+19, "conduction_bottom_at": "Γ", "distance_to_the_next_conduction_band_eV": 0.28, "hole_mass_mₑ": 0.8, "hole_masses_by_direction_mₑ": {"along c": 0.36, "along a": 1.6, "along b": 2.8}, "hole_density_of_states_mass_mₑ": 1.3, "effective_density_of_valence_states_at_300_K_per_cm3": 3.7e+19, "valence_top_at": "Γ", "distance_to_the_next_valence_band_eV": 0.11}, "ground_state": {"method": "r²SCAN", "program": "our DFT code", "energy_above_hull_meV_per_atom": 0, "magnetic_order_without_4f_moments": "none"}, "run_times": {"this_property": ["Our DFT code, r²SCAN single point with band energies, 6 runs (28 atoms, 20 k-points): from 19 s (bands at 28 k-points) to 69 s (bands at 320 k-points) on 16 vCPUs (AMD EPYC), summing to 4.2 min.", "Our DFT code, r²SCAN single point with band energies (28 atoms, 20 k-points, bands at 1 k-point): 27 s on 4 vCPUs (AMD EPYC).", "BoltzTraP2, band interpolation and Boltzmann transport (28 atoms, 7 bands, 509 irreducible k-points): 10 s on 4 vCPUs (AMD EPYC).", "Together these used 70 vCPU-minutes."]}}